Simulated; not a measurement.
{"formula": "La6FeTe2", "space_group": "P-62m", "property": "altermagnetism and spin splitting", "method": {"name": "r²SCAN+rVV10", "program": "dft", "known_error": "Its classing of a given order agreed with a second analysis for all 137 antiferromagnets in our tests, so it is as sure as the calculated order and structure."}, "notes": ["The values leave out spin–orbit coupling.", "The remaining notes are on the crystal's structure and ground state.", "r²SCAN+rVV10 can give a metal moments that are too large, or that the real one lacks, and can choose the wrong order.", "r²SCAN puts the magnetic metals Cr, Fe and Co too low in energy beside many of their compounds, so this crystal's energy above the hull may be too high."], "caution": "The crystal's structure or ground state is in some doubt; see the notes after the results.", "structure": {"cell": {"a": 8.794, "c": 4.137}, "sites": [["La", "3f", 0.417, 0, 0], ["La", "3g", 0.7613, 0, 0.5], ["Fe", "1a", 0, 0, 0], ["Te", "2d", "1/3", "2/3", 0.5]], "relaxed_in": "r²SCAN+rVV10", "starting_structure": "a calculated one from the Alexandria database"}, "values": {"is_altermagnet": false, "largest_spin_moment_within_a_sphere_μB": 2.54}, "ground_state": {"method": "r²SCAN+rVV10", "program": "dft", "energy_above_hull_meV_per_atom": 75, "magnetic_order": "antiferromagnetic"}, "notes_on_the_results": {"notes": ["In the calculated order, spins are parallel out to 8.27 Å, and opposed in 2/3 of the Fe–Fe pairs at 8.79 Å and in 2/3 at 9.72 Å. The real crystal's pattern can be another.", "It isn't an altermagnet, since a translation takes one spin's atoms to the other's, which makes the two spins' bands the same at every k-point. None of the orders that were searched is one.", "The remaining notes are on the crystal's structure and ground state.", "A non-collinear magnetic order, of which none was calculated, is likely to be lower.", "In its magnetic order, a distortion strains the crystal by up to 0.4%, which is averaged out in the structure that is given."]}}